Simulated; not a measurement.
{"formula": "Ag2NiScF7", "space_group": "Imm2", "property": "surface energy and band edges", "of": {"face": "(0 0 1)", "terminations": ["4 F, with Ag2Sc2 at 0.57 Å, 4 F at 1.13 Å, F at 1.80 Å and 2 F at 2.37 Å beneath it as cut", "F, with Ag2F2 at 0.41 Å beneath it as cut"]}, "method": {"name": "r²SCAN+U (U = 2.4 eV on Ni) on a slab", "program": "dft"}, "notes": ["The cut breaks 7.7 Ag–F (2.38 to 2.66 Å), 5.1 Ni–F (2.00 Å) and 2.6 Sc–F (2.04 Å) bonds per nm², besides 2.6 Ag–F (2.77 Å) contacts, for the two new faces together.", "The slab's two sides differ, so its energy and stress are their means, and any pair of numbers is in the order of the terminations.", "With a U, the d or f electrons at a face may have several states, and no other was sought.", "The slab is bare and stoichiometric. A learned potential (PET-OMat) chose its cut.", "The remaining notes are on the crystal's structure and ground state.", "In our tests on five chlorides and bromides, the gap in r²SCAN with a U was up to 1.5 eV too narrow. We have tested no fluoride, whose gap may be several eV too narrow.", "r²SCAN+U can choose the wrong magnetic order, or give one to a crystal that really has none."], "caution": "Some of these results are doubtful; see the notes after them.", "structure": {"cell": {"a": 7.432, "b": 10.525, "c": 7.778}, "sites": [["Ag", "4c", 0.2421, 0, 0], ["Ag", "4d", 0, 0.2658, 0.2105], ["Ni", "4c", 0.2481, 0, 0.4618], ["Sc", "4d", 0, 0.2481, 0.7148], ["F", "2a", 0, 0, 0.371], ["F", "2b", 0, 0.5, 0.0482], ["F", "4d", 0, 0.1545, 0.944], ["F", "4d", 0, 0.3487, 0.4907], ["F", "8e", 0.1978, 0.1325, 0.6392], ["F", "8e", 0.1999, 0.3666, 0.7848]], "relaxed_in": "r²SCAN+U (U = 2.4 eV on Ni)", "starting_structure": "a calculated one from the Materials Cloud three-dimensional crystals database, as copied in the data set Massive Atomic Diversity", "slab": {"atoms": 110, "thickness_A": 19.4, "surface_cell": {"a": 7.43, "b": 10.53, "gamma": 90.0}}}, "values": {"mean_surface_energy_J_per_m2": null, "ionisation_energy_eV": null, "electron_affinity_eV": null}, "ground_state": {"method": "r²SCAN+U", "program": "dft", "energy_above_hull_meV_per_atom": 13, "magnetic_order": "antiferromagnetic"}, "notes_on_the_results": {"notes": ["As cut, the slab has an electric field inside, from a polar cut or from charge that passes between its sides, and it wasn't relaxed. Another termination of this face needn't have one. Such a field tilts a slab's levels, and makes its energy depend on its thickness. So its figures are unreliable, and none is given as a value."], "on_the_method": {"known_error": "None applies, since it gives no value."}}, "run_times": {"this_property": ["The learned potential PET-OMat, first guess at the structure, which DFT may not use (22 atoms): 11 s on 4 vCPUs (AMD EPYC).", "The learned potential PET-OMat, screening and relaxations of candidate slabs, 6 runs: from 9 s (at most 96 atoms) to 11 min (at most 96 atoms, 11 faces) on 16 vCPUs (AMD EPYC), summing to 25 min.", "r²SCAN+U single point, 22 runs (spin-polarised): from 23 s (22 atoms, 42 k-points) to 34 min (154 atoms, 9 k-points, cell with vacuum) on 16 vCPUs (Intel Xeon), summing to 2.8 h.", "r²SCAN+U single point (22 atoms, 36 k-points, spin-polarised): 86 s on 4 vCPUs (Intel Xeon).", "r²SCAN+U single point, 2 runs (132 atoms, spin-polarised, cell with vacuum): 13 min (32 k-points) and 13 min (36 k-points) on 32 vCPUs (Intel Xeon).", "r²SCAN+U relaxation in a fixed cell, 4 runs (6 k-points, spin-polarised, cell with vacuum): from 9.4 min (88 atoms, 14 steps) to 17 min (132 atoms, 10 steps) on 16 vCPUs (Intel Xeon), summing to 51 min.", "r²SCAN+U single point with band energies, 2 runs (132 atoms, 6 k-points, bands at 17 k-points, spin-polarised, cell with vacuum): 17 to 24 min each on 16 vCPUs (Intel Xeon).", "r²SCAN+U single point with band energies (22 atoms, 3×3×3 k-mesh, bands at 1 k-point, spin-polarised): 57 s on 4 vCPUs (Intel Xeon).", "HSE06 single point with band energies (22 atoms, 3×3×3 k-mesh, bands at 1 k-point, spin-polarised): 96 s on 16 vCPUs (AMD EPYC).", "Together these used 91 vCPU-hours.", "These runs were for 9 cuts of its faces together."]}}